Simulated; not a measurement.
{"formula": "AgAlGe2O6", "space_group": "C2/c", "property": "spin–orbit splittings at the band edges", "method": {"name": "r²SCAN with spin–orbit coupling", "program": "dft", "known_error": "In our tests on 11 semiconductors with no atom heavier than tellurium, r²SCAN's split-off energies were typically 5% under the measured ones (in Carrier and Wei, arXiv:cond-mat/0403409), while its gaps are usually too narrow, and its spin splittings have had only one test against measurement (Sakano et al., arXiv:1205.3005)."}, "notes": ["The bands, and so the gap, were made self-consistent with spin–orbit coupling, with no atom moved.", "The crystal has an inversion, which with time reversal keeps every level twofold, so no band's spins are split.", "Coordinates of k are in the reciprocal axes of the conventional cell.", "The remaining notes are on the crystal's structure and ground state.", "r²SCAN puts Cu's and Ag's filled d levels too high, so such a compound's gap is typically 0.8 to 1.5 eV too narrow, and can close."], "structure": {"cell": {"a": 9.997, "b": 10.932, "c": 5.432, "beta": 112.04}, "sites": [["Ag", "4e", 0, 0.0978, 0.25], ["Al", "4e", 0, 0.7855, 0.25], ["Ge", "8f", 0.1907, 0.417, 0.1875], ["O", "8f", 0.0928, 0.2894, 0.045], ["O", "8f", 0.1233, 0.1125, 0.6932], ["O", "8f", 0.1537, 0.4577, 0.4688]], "relaxed_in": "r²SCAN", "starting_structure": "a calculated one from the Alexandria database"}, "values": {"r²SCAN_gap_without_the_coupling_eV": 1.97, "r²SCAN_gap_with_the_coupling_eV": 1.94, "valence_top_at": "zone-boundary point k = (0, 1, 0)", "conduction_bottom_at": "Γ", "valence_spin_splitting_meV": 0, "valence_spin_splitting_coefficient_α_eV_Å": 0, "conduction_spin_splitting_meV": 0, "conduction_spin_splitting_coefficient_α_eV_Å": 0}, "ground_state": {"method": "r²SCAN", "program": "dft", "energy_above_hull_meV_per_atom": 75, "magnetic_order": "none"}, "notes_on_the_results": {"notes": ["Without the coupling, neither edge is a threefold level that lies clear of the other bands, so no split-off energy is given."]}, "run_times": {"this_property": ["r²SCAN+SOC single point with band energies (20 atoms, 36 k-points, with a search for the band edges over many further k-points): 24 s on 16 vCPUs (AMD EPYC)."]}}